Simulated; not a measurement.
{"formula": "MgMn10N8", "space_group": "C2/m", "property": "magnetic ground state among collinear orders", "method": {"name": "r²SCAN", "program": "dft", "known_error": "On metals of V to Ni other than oxides and halides in our tests, it told rightly whether a magnet has a net moment or is an antiferromagnet in 82 of 96, made strong magnets' net moments 14% too large on average, and gave moments to 13 of 22 that have no magnetic order. Its competing phases and elements may have used any of our builds. Put on one zero, their energies agreed within 0.13 meV per atom in nine of ten, but about one magnetic run in fifty ended in another state."}, "notes": ["The moments are spins alone, and a site's is that within a sphere whose radius is about 0.4 of its atom's shortest bond.", "A label such as Mn1 counts that element's sites, in the structure's order.", "Plain r²SCAN's moments in the antiferromagnetic metals that we tested were about right where the measured ones are large, but 1 to 2 μB too high where those are about 2 μB or less. Plain r²SCAN also gives moments, small or large, to many metals that have no magnetic order.", "r²SCAN's large moments on Mn made several metals' volumes over 5% too large in our tests."], "caution": "Some of these results are doubtful; see the notes after them.", "values": {"magnetic_order": "antiferromagnetic", "kind_of_order_is_decided_in_this_method": true, "net_moment_μB_per_formula_unit": 0.0, "site_moments_μB": {"Mn1": [3.16, -3.16], "Mn2": [3.23, -3.23], "Mn3": [3.18, -3.18], "Mn4": [3.13, -3.13], "Mn5": [3.31, -3.31], "N1": [0.04, -0.04], "N2": [0.05, -0.05], "N4": [0.05, -0.05]}, "list_of_orders": [{"order": "the ground state's order (spins opposed in all of the Mn3–Mn4 pairs at 2.80 Å, all of the Mn2–Mn2 pairs at 2.86 Å, all of the Mn2–Mn4 pairs at 2.87 Å, none of the Mn2–Mn5 pairs at 4.05 Å, none of the Mn3–Mn5 pairs at 4.05 Å and none of the Mn1–Mn1 pairs at 4.10 Å)", "energy_meV_per_magnetic_atom": -158}, {"order": "spins opposed in all of the Mn3–Mn4 pairs at 2.80 Å, none of the Mn2–Mn2 pairs at 2.86 Å, none of the Mn2–Mn4 pairs at 2.87 Å, all of the Mn2–Mn5 pairs at 4.05 Å, none of the Mn3–Mn5 pairs at 4.05 Å and none of the Mn1–Mn1 pairs at 4.10 Å", "energy_meV_per_magnetic_atom": -124}, {"order": "spins opposed in all of the Mn3–Mn4 pairs at 2.80 Å, none of the Mn2–Mn2 pairs at 2.86 Å, none of the Mn2–Mn4 pairs at 2.87 Å, half of the Mn2–Mn5 pairs at 4.05 Å, half of the Mn3–Mn5 pairs at 4.05 Å and none of the Mn1–Mn1 pairs at 4.10 Å", "energy_meV_per_magnetic_atom": -121}, {"order": "parallel spins", "energy_meV_per_magnetic_atom": 0}, {"order": "spins opposed in half of the Mn3–Mn4 pairs at 2.80 Å, half of the Mn2–Mn2 pairs at 2.86 Å, none of the Mn2–Mn4 pairs at 2.87 Å, all of the Mn2–Mn5 pairs at 4.05 Å, all of the Mn3–Mn5 pairs at 4.05 Å and all of the Mn1–Mn1 pairs at 4.10 Å", "energy_meV_per_magnetic_atom": 23}]}, "structure": {"cell": {"a": 14.79, "b": 4.185, "c": 6.604, "beta": 106.37}, "sites": [["Mg", "2a", 0, 0, 0], ["Mn", "4i", 0.0931, 0, 0.4588], ["Mn", "4i", 0.182, 0, 0.9172], ["Mn", "4i", 0.2746, 0, 0.3557], ["Mn", "4i", 0.3572, 0, 0.8058], ["Mn", "4i", 0.4553, 0, 0.2775], ["N", "4i", 0.0482, 0, 0.7228], ["N", "4i", 0.1401, 0, 0.2002], ["N", "4i", 0.3203, 0, 0.0798], ["N", "4i", 0.4041, 0, 0.5477]], "relaxed_in": "r²SCAN", "starting_structure": "a calculated one from the Alexandria database"}, "ground_state": {"method": "r²SCAN", "program": "dft", "energy_above_hull_meV_per_atom": 66}, "notes_on_the_results": {"notes": ["By their coarse meshes of k-points, the list's energies can be several meV off.", "Spins are opposed in all of the Mn2–Mn3 pairs at 2.83 Å and in all of the Mn3–Mn4 pairs at 2.85 Å. The pairs that N bridges at over 140° are Mn–N–Mn at 4.05 to 4.18 Å (173 to 179°), all parallel.", "This is the lowest state found from 64 collinear starts. The list's distances and energies, per Mn, are from rougher runs with fewer k-points, on the structure relaxed from parallel spins. With the two compared states relaxed and with the full k-points, this state lies 173 meV per Mn below parallel spins. The list leaves out further states, from −121 up.", "Without a U, r²SCAN may turn an insulating nitride with moments into a metal: in our tests HSE06 opened a gap of over 0.3 eV in 12 of 40 such metals."]}}